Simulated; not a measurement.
{"formula": "LiBa2OsO6", "space_group": "Fm-3m", "property": "a calculation that gave no result", "of": {"calculation": "magnetocrystalline anisotropy", "settings": {"functional": "r2SCAN", "self-consistent": false}}, "method": {"name": "magnetocrystalline anisotropy, for the crystal as relaxed in r²SCAN", "program": "dft"}, "notes": ["The remaining notes are on the crystal's structure and ground state.", "Without a U, r²SCAN can turn an insulating oxide or halide with moments into a metal.", "The magnetic orders were compared without spin–orbit coupling, which is strong on Os, and can change which is lowest.", "r²SCAN can give a metal moments that are too large, or that the real one lacks, and can choose the wrong order."], "structure": {"cell": {"a": 8.099}, "sites": [["Li", "4a", 0, 0, 0], ["Ba", "8c", 0.25, 0.25, 0.25], ["Os", "4b", 0.5, 0.5, 0.5], ["O", "24e", 0.2669, 0, 0]], "relaxed_in": "r²SCAN", "starting_structure": "a measured one from the Crystallography Open Database"}, "ground_state": {"method": "r²SCAN", "program": "dft", "energy_above_hull_meV_per_atom": 0, "magnetic_order": "ferromagnetic"}, "notes_on_the_results": {"notes": ["No orbital moments are given, since the spins' response to spin–orbit coupling could not be solved. By its cubic symmetry the crystal has no anisotropy of second order."]}, "run_times": {"this_calculation": ["r²SCAN single point with force-theorem magnetic anisotropy, stopped by an error (10 atoms, 7×7×7 k-mesh, spin-polarised): 14 s on 16 vCPUs (AMD EPYC)."]}}